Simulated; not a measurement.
{"formula": "C17H19ClO", "space_group": "P-1", "property": "relaxed structure and formation energy", "method": {"name": "r²SCAN+rVV10", "program": "dft", "known_error": "On molecular and organic crystals with hydrogen in our tests, none with a Hubbard U, it put 14 formation energies 0.1 eV per atom below their measured enthalpies, and made volumes 5% too small, on average. Its competing phases and elements may have used any of our builds. Put on one zero, their energies agreed within 0.13 meV per atom in nine of ten, but about one magnetic run in fifty ended in another state."}, "notes": ["The hull is built from a list of measured and predicted phases of these elements, in the same method. Most of those were relaxed by a learned potential and then loosely by DFT, which in a few left the potential's cell as it was.", "The formation energy leaves out zero-point energy, which matters with so much hydrogen.", "The cohesive energy is relative to free atoms, and not to free molecules.", "An organic compound can lie far above the hull and still keep, since its bonds change only over high barriers.", "The groups are judged by their atoms' distances, and leave out bonds to metals.", "A label such as C1 counts that element's sites, in the structure's order.", "The formation energy is relative to graphite, H₂ molecules, O₂ molecules and Cl₂ molecules.", "Our list of phases has no other structure of this formula, so none was compared.", "In a crystal of molecules, the gap in r²SCAN+rVV10 was typically 35 to 45% narrower than by G₀W₀ in our tests."], "structure": {"cell": {"a": 5.748, "b": 8.551, "c": 15.212, "alpha": 103.21, "beta": 97.66, "gamma": 105.65}, "sites": [["C", "2i", -0.0059, 0.2212, 0.2587], ["C", "2i", 0.0138, 0.5921, 0.1471], ["C", "2i", 0.033, 0.3407, 0.5388], ["C", "2i", 0.0678, 0.4614, 0.6218], ["C", "2i", 0.0745, 0.2051, 0.937], ["C", "2i", 0.0905, 0.5741, 0.8301], ["C", "2i", 0.0886, 0.3966, 0.2441], ["C", "2i", 0.0868, 0.0038, 0.3216], ["C", "2i", 0.1592, 0.0967, 0.709], ["C", "2i", 0.1304, 0.5293, 0.3356], ["C", "2i", 0.1623, 0.1614, 0.3058], ["C", "2i", 0.1808, 0.3716, 0.9168], ["C", "2i", 0.2002, 0.7735, 0.5029], ["C", "2i", 0.2522, 0.8798, 0.7709], ["C", "2i", 0.3283, 0.038, 0.7548], ["C", "2i", 0.3635, 0.6425, 0.378], ["C", "2i", 0.3983, 0.7645, 0.461], ["H", "2i", 0.018, 0.0986, 0.8752], ["H", "2i", 0.0802, 0.7971, 0.0284], ["H", "2i", 0.0813, 0.695, 0.2111], ["H", "2i", 0.1389, 0.6805, 0.8924], ["H", "2i", 0.1875, 0.3381, 0.5053], ["H", "2i", 0.174, 0.5897, 0.1158], ["H", "2i", 0.2161, 0.2203, 0.6972], ["H", "2i", 0.2503, 0.5507, 0.653], ["H", "2i", 0.2187, 0.9578, 0.3576], ["H", "2i", 0.2619, 0.5747, 0.8063], ["H", "2i", 0.2503, 0.4736, 0.9813], ["H", "2i", 0.2264, 0.8673, 0.5679], ["H", "2i", 0.2954, 0.3335, 0.159], ["H", "2i", 0.3389, 0.3677, 0.8843], ["H", "2i", 0.3537, 0.2398, 0.3299], ["H", "2i", 0.3875, 0.8367, 0.8069], ["H", "2i", 0.4187, 0.147, 0.5078], ["H", "2i", 0.5203, 0.1155, 0.7785], ["H", "2i", 0.4825, 0.3656, 0.6543], ["O", "2i", 0.3232, 0.4161, 0.218], ["Cl", "2i", 0.3037, 0.1608, 0.0138]], "relaxed_in": "r²SCAN+rVV10", "before_relaxation": {"source": "a measured one from the Crystallography Open Database", "space_group": "P-1", "cell": {"a": 5.795, "b": 8.725, "c": 15.227, "alpha": 102.2, "beta": 96.99, "gamma": 105.02}, "sites": [["C", "2i", 0.0055, 0.2353, 0.2576], ["C", "2i", 0.0121, 0.6016, 0.1456], ["C", "2i", 0.0131, 0.3396, 0.5414], ["C", "2i", 0.0507, 0.4567, 0.6235], ["C", "2i", 0.0835, 0.1983, 0.9382], ["C", "2i", 0.0851, 0.5627, 0.8316], ["C", "2i", 0.0947, 0.4052, 0.24], ["C", "2i", 0.1047, 0.0276, 0.3257], ["C", "2i", 0.1359, 0.07, 0.7012], ["C", "2i", 0.1411, 0.5344, 0.3301], ["C", "2i", 0.1743, 0.1788, 0.3056], ["C", "2i", 0.1827, 0.3616, 0.9166], ["C", "2i", 0.2162, 0.7702, 0.4955], ["C", "2i", 0.2351, 0.8635, 0.7693], ["C", "2i", 0.3054, 0.0155, 0.7485], ["C", "2i", 0.3696, 0.6443, 0.3675], ["C", "2i", 0.4067, 0.7618, 0.4498], ["H", "2i", 0.0276, 0.1103, 0.8807], ["H", "2i", 0.058, 0.7996, 0.0316], ["H", "2i", 0.069, 0.6901, 0.203], ["H", "2i", 0.1235, 0.6519, 0.8883], ["H", "2i", 0.1447, 0.3347, 0.5104], ["H", "2i", 0.1529, 0.5995, 0.115], ["H", "2i", 0.1838, 0.1735, 0.6873], ["H", "2i", 0.2082, 0.5312, 0.6483], ["H", "2i", 0.2214, 0.9906, 0.3579], ["H", "2i", 0.2382, 0.5653, 0.8085], ["H", "2i", 0.2393, 0.4496, 0.9742], ["H", "2i", 0.242, 0.8503, 0.5516], ["H", "2i", 0.306, 0.3586, 0.1643], ["H", "2i", 0.3237, 0.3594, 0.8861], ["H", "2i", 0.3388, 0.2449, 0.3245], ["H", "2i", 0.3521, 0.8273, 0.802], ["H", "2i", 0.4362, 0.1633, 0.5254], ["H", "2i", 0.4699, 0.0818, 0.7668], ["H", "2i", 0.4982, 0.3606, 0.6631], ["O", "2i", 0.3239, 0.4217, 0.2102], ["Cl", "2i", 0.3132, 0.1551, 0.0123]]}}, "values": {"formation_energy_eV_per_atom": -0.123, "energy_above_hull_meV_per_atom": 140, "cohesive_energy_eV_per_atom": 4.85, "band_gap_eV": 4.36, "gap_is_direct": false, "least_direct_gap_eV": 4.41, "density_g_per_cm3": 1.33, "volume_Å3_per_atom": 9.02, "magnetic_order": "none", "covalent_groups_of_non_metals_per_formula_unit": {"C17H19ClO": 1}, "dimensions_of_bonding": 0, "is_polar": false, "nearest_neighbours_Å": {"H–O": 0.97, "C–H": 1.08, "C–C": 1.39, "C–O": 1.43, "C–Cl": 1.82}, "neighbours": {"C1 and C10": "3 C at 1.39 to 1.53 Å", "C2, C6 and C12": "2 H at 1.09 to 1.10 Å (106 to 107° apart) and 2 C at 1.51 to 1.54 Å (C–C–C 111 to 113°)", "C3, C4, C8, C9, C11, C13, C14, C15, C16 and C17": "1 H at 1.08 to 1.09 Å and 2 C at 1.39 to 1.40 Å (C–C–C 119 to 121°)", "C5": "2 H at 1.09 Å (109° apart), 1 C at 1.51 Å and 1 Cl at 1.82 Å (C–C–Cl 111°)", "C7": "1 O at 1.43 Å and 3 C (1 at 1.52, 1 at 1.53 and 1 at 1.54 Å)", "H1, H2, H3, H4, H5, H6, H7, H8, H9, H10, H11, H12, H14, H15, H16, H17, H18 and H19": "1 C at 1.08 to 1.10 Å", "H13": "1 O at 0.97 Å, facing 1 Cl at 2.37 Å (O–H···Cl 169°)", "O": "1 H at 0.97 Å and 1 C at 1.43 Å", "Cl": "1 C at 1.82 Å"}, "lowest_mixture_of_other_formulas": [{"formula": "CH4", "space_group": "I-43m", "share_of_atoms": 0.526, "formation_energy_eV_per_atom": -0.258, "structure_is_from": "the Materials Project"}, {"formula": "C", "share_of_atoms": 0.342}, {"formula": "(H3O)Cl", "space_group": "R3m", "share_of_atoms": 0.132, "formation_energy_eV_per_atom": -0.969, "structure_is_from": "the Materials Project"}], "energy_above_that_mixture_meV_per_atom": 140}, "measured": ["Measured at 90 K: a = 5.795 Å, b = 8.725 Å, c = 15.227 Å, α = 102.20°, β = 96.99° and γ = 105.02° (Ayala et al., Organic letters, 2012; COD 1508300). The relaxed volume is 4.0% smaller. In the measured cell, the relaxed fractional coordinates put every atom but H within 0.24 Å of its measured place, and every H within 0.39 Å. A measured place of H is often rough, above all where it was found with X-rays, which hardly see H and put it too near the atom that it is bonded to."], "notes_on_the_results": {"notes": ["DFT reaches this structure both by itself and after a learned potential has taken the relaxation's first steps. No distortion of lower symmetry was looked for, except any that an order of spins or orbitals brings, so the crystal may be unstable against one.", "The strongest bonds, judged by their lengths, form separate C₁₇H₁₉OCl groups, and the shortest contact between those is H–H at 1.98 Å. Between atoms other than H it is C–C at 3.30 Å.", "No moments survive from a start with parallel spins.", "The band gap is indirect, from the zone-boundary point k = (0, 0.5, 0) to Γ. The least direct gap lies at a point near k = (0.49, −0.36, 0.37). Here k is in the reciprocal axes of the conventional cell."]}, "run_times": {"relaxation_and_ground_state": ["The learned potential PET-MAD, first guess at the structure, which DFT may not use (76 atoms): 95 s on 4 vCPUs (AMD EPYC).", "r²SCAN+rVV10 single point, 2 runs (76 atoms, 16 k-points, spin-polarised): 15 s each on 16 vCPUs (AMD EPYC).", "r²SCAN+rVV10 relaxation, 3 runs (76 atoms): from 25 s (12 k-points, 12 steps) to 42 s (16 k-points, 14 steps) on 16 vCPUs (AMD EPYC), summing to 94 s.", "r²SCAN+rVV10 single point with band energies, 3 runs (76 atoms, 16 k-points): from 11 s (bands at 15 k-points) to 27 s (bands at 81 k-points) on 16 vCPUs (AMD EPYC), summing to 63 s.", "Together these used 56 vCPU-minutes."]}}